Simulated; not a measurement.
{"formula": "Ti3CoN", "space_group": "Cmcm", "property": "electric field gradients and quadrupole couplings", "method": {"name": "r²SCAN", "program": "dft", "known_error": "In our tests on 74 crystals, none a known magnet or with a U, 83 quadrupole couplings lay typically 10% from the measured ones, but small ones can be far off, and in four salts with nearly degenerate d orbitals Fe's Mössbauer splittings were mostly 1.6 to 3 times too large."}, "notes": ["The gradients are for atoms at rest. Vzz is the tensor's principal value of largest size. A coupling is the size of eQVzz/h, for the isotope's tabulated quadrupole moment Q (Stone, IAEA, INDC(NDS)-0833, 2021). A site's number counts its element's sites in the structure's order.", "The gradients are those of the magnetic state, whose order, uneven filling of the orbitals or slight distortion can give a site a gradient or an asymmetry that the structure's symmetry forbids. Where it makes a site's atoms differ, the largest is given. An NQR line leaves out the hyperfine field of that order, which would split it.", "The remaining notes are on the crystal's structure and ground state.", "r²SCAN can give a metal moments that are too large, or that the real one lacks, and can choose the wrong order."], "caution": "Some of these results are doubtful; see the notes after them.", "values": {"sites": {"Ti1": {"Vzz_1e21_V_per_m2": 3.49, "asymmetry": 0.68, "isotope": "49Ti", "quadrupole_coupling_size_MHz": 20.9, "highest_NQR_line_MHz": 4.25}, "Ti2": {"Vzz_1e21_V_per_m2": 2.61, "asymmetry": 0.6, "isotope": "49Ti", "quadrupole_coupling_size_MHz": 15.6, "highest_NQR_line_MHz": 3.22}, "Co": {"Vzz_1e21_V_per_m2": 5.71, "asymmetry": 0.8, "Vzz_axis": "along a", "isotope": "59Co", "quadrupole_coupling_size_MHz": 58.0, "highest_NQR_line_MHz": 11.6}, "N": {"Vzz_1e21_V_per_m2": -0.38, "asymmetry": 0.61, "isotope": "14N", "quadrupole_coupling_size_MHz": 0.188, "highest_NQR_line_MHz": 0.169}}}, "structure": {"cell": {"a": 2.988, "b": 10.444, "c": 8.079}, "sites": [["Ti", "4c", 0, 0.0596, 0.25], ["Ti", "8f", 0, 0.3691, 0.0607], ["Co", "4c", 0, 0.7469, 0.25], ["N", "4a", 0, 0, 0]], "relaxed_in": "r²SCAN", "starting_structure": "a calculated one from the Alexandria database"}, "ground_state": {"method": "r²SCAN", "program": "dft", "energy_above_hull_meV_per_atom": 34, "magnetic_order": "antiferromagnetic", "kind_of_order_is_decided_in_this_method": false}, "notes_on_the_results": {"notes": ["By Löwdin's projections, Co's d orbitals hold 7.85 electrons, and dxy + dx²−y² − (dxz + dyz)/2 − dz² is +0.04, with z along the axis of Vzz. These counts move charge from anions to cations, so they compare only between sites with like neighbours, and to about 0.03 electron. A positive imbalance makes Vzz more positive, but uneven p orbitals, which aren't counted, often outweigh it.", "At Ti1, Ti2 and N, a coarser mesh of k-points may change the gradient by up to a quarter, or by 0.04 × 10²¹ V/m² where it is small.", "Where the asymmetry is near 1, Vzz's sign and axis say little.", "The remaining notes are on the crystal's structure and ground state.", "The magnetic order is undecided, since the lowest states are too close to rank with confidence."]}, "run_times": {"this_property": ["r²SCAN single point with electric field gradients, 2 runs (10 atoms, spin-polarised): 3.5 min (1,470 k-points) and 3.9 min (3,456 k-points) on 16 vCPUs (AMD EPYC).", "r²SCAN single point (10 atoms, 800 k-points, spin-polarised): 92 s on 16 vCPUs (AMD EPYC).", "Together these used 2.4 vCPU-hours."]}}